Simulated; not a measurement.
{"formula": "SrZnO2", "space_group": "Pna2_1", "property": "large polarons", "method": {"name": "r²SCAN, by Fröhlich's model and Feynman's solution of it, from the band masses, the Born charges and the vibrations at Γ", "program": "dft", "known_error": "In our tests on six simple semiconductors and halides, the electrons' coupling lay within 20% of the value that follows from measurements in five (listed by Devreese, arXiv:cond-mat/0004497) and was half of it in CuCl (whose measured phonon we took from memory), and holes, edges of d or f bands and compounds of Pb, Bi or Po weren't tested."}, "notes": ["Masses are in electron masses, at the polar phonons' energy from each band edge, and α is the Fröhlich coupling. The model leaves out short-range forces, which can trap a carrier whatever its α.", "The remaining notes are on the crystal's structure and ground state.", "The gap of an oxide of Zn, Cd, In or tetravalent Sn in r²SCAN is often half the real one."], "structure": {"cell": {"a": 6.274, "b": 7.218, "c": 5.542}, "sites": [["Sr", "4a", 0.1265, 0.1138, 0], ["Zn", "4a", 0.0728, 0.6309, 0.013], ["O", "4a", 0.0185, 0.5996, 0.3608], ["O", "4a", 0.1132, 0.1506, 0.4434]], "relaxed_in": "r²SCAN", "starting_structure": "a calculated one from the Alexandria database"}, "values": {"electron_frohlich_coupling": 1.57, "electron_polaron_binding_meV": 93, "electron_polaron_mass_m_e": 0.49, "hole_frohlich_coupling": 8.41, "hole_polaron_binding_meV": null, "hole_polaron_mass_m_e": null, "mean_longitudinal_polar_phonon_meV": 58}, "ground_state": {"method": "r²SCAN", "program": "dft", "energy_above_hull_meV_per_atom": 87, "magnetic_order": "none"}, "notes_on_the_results": {"notes": ["ε∞ is 3.60 and ε₀ is 9.14, and 1/ε∞ − 1/ε₀, as a mean over directions, is 0.168. The longitudinal polar modes that screen most lie between 45 and 72 meV.", "Electrons, at Γ: the conductivity mass is 0.36, and α uses ⟨√m⟩² = 0.36. Summed over the polar modes, α is 1.57, and with a mean phonon of 58 meV the length √(ħ/2mω) is 13.5 Å. The polaron is bound by 92.8 meV, and its mass is 0.49.", "Holes, at Γ: the conductivity mass is 13, and α uses ⟨√m⟩² = 11. Summed over the polar modes, α is 8.41, and with a mean phonon of 58 meV the length √(ħ/2mω) is 2.5 Å. The polaron is bound by 607 meV, and its mass is 620. With the band's anisotropy, the coupling adds to the polaron's mass, to first order, as α = 9.35 would in a round band. By direction and band, the masses run from about 2.7 to 18 or more, so one mass stands for them only roughly. The polaron's binding and mass count as no value, since so strongly coupled a carrier may well trap itself and hop, which a large polaron's model doesn't describe. Many carriers would lie further from the edge than the band was followed, so the conductivity mass and the polaron's mass are rough.", "Each band within 0.12 eV of an edge is calculated out to 0.4 Å⁻¹ from it, and interpolated smoothly between the calculated directions. The conductivity mass is from the carriers' mean squared speed in those bands, by Boltzmann's weights. Their kT is set to two fifths of the phonons' energy, so that a parabolic band's current would be carried at that energy.", "For the coupling and the range of masses, a band is taken as a parabola in each direction, which understates α and the polaron's mass where it flattens further out. Where it doesn't reach the phonons' energy, the parabola is fitted where it comes nearest to that, and is rough. In the coupling, a split-off band counts by its Boltzmann factor at 300 K, or is left out if it's over 0.04 eV away and flat in some direction. A polaron's mass is the conductivity mass times the factor that Feynman's whole solution gives for the ellipsoid that best fits its band.", "The remaining notes are on the crystal's structure and ground state.", "The crystal lies 87 meV per atom above another structure of this formula, a measured one (COD 1540012) in space group Pnma."]}, "run_times": {"this_property": ["r²SCAN DFPT Γ-point phonons, permittivity and Born charges with their ground state (16 atoms, 72 k-points, further k-points of its own for the field's response): 71 s on 16 vCPUs (AMD EPYC).", "r²SCAN single point with band energies (16 atoms, 36 k-points, bands at 56 k-points): 10 s on 16 vCPUs (AMD EPYC).", "r²SCAN single point with band energies, 3 runs (16 atoms, 36 k-points): from 13 s (bands at 10 k-points) to 15 s (bands at 15 k-points) on 4 vCPUs (AMD EPYC), summing to 43 s.", "r²SCAN single point with band energies, 4 runs (16 atoms, 36 k-points, bands at 15 k-points): 14 to 33 s each on 4 vCPUs (Intel Xeon), summing to 1.7 min.", "Together these used 31 vCPU-minutes."]}}